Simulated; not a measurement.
{"formula": "SrGaIrO5", "space_group": "C2/c", "property": "altermagnetism and spin splitting", "method": {"name": "r²SCAN", "program": "dft", "known_error": "Its classing of a given order agreed with a second analysis for all 137 antiferromagnets in our tests, so it is as sure as the calculated order and structure."}, "notes": ["The values leave out spin–orbit coupling.", "The remaining notes are on the crystal's structure and ground state.", "The magnetic orders were compared without spin–orbit coupling, which is strong on Ir, and can change which is lowest.", "r²SCAN can choose the wrong magnetic order, or give one to a crystal that really has none."], "caution": "The crystal's structure or ground state is in some doubt; see the notes after the results.", "values": {"is_altermagnet": false, "largest_spin_moment_within_a_sphere_μB": 0.7}, "structure": {"cell": {"a": 6.779, "b": 9.277, "c": 7.281, "beta": 114.58}, "sites": [["Sr", "4e", 0, 0.3346, 0.25], ["Ga", "4e", 0, 0.6942, 0.25], ["Ir", "4a", 0, 0, 0], ["O", "4e", 0, 0.0705, 0.25], ["O", "8f", 0.0989, 0.2014, 0.5936], ["O", "8f", 0.2012, 0.4377, 0.9216]], "relaxed_in": "r²SCAN", "starting_structure": "a calculated one from the Alexandria database"}, "ground_state": {"method": "r²SCAN", "program": "dft", "energy_above_hull_meV_per_atom": 27, "magnetic_order": "antiferromagnetic"}, "notes_on_the_results": {"notes": ["In the calculated order, spins are opposed in all of the Ir–Ir pairs at 3.64 Å. The real crystal's pattern can be another.", "It isn't an altermagnet, since a translation takes one spin's atoms to the other's, which makes the two spins' bands the same at every k-point. None of the orders that were searched is one.", "The remaining notes are on the crystal's structure and ground state.", "Against the structure on which the magnetic orders were first compared, the lowest one's relaxation shifts atoms by up to 0.10 Å.", "The ground state's band edges weren't searched for again with spin–orbit coupling, so its gap with that may be too wide.", "Without a U, the gap in r²SCAN of a compound with moments on an open d shell can be several times too narrow.", "By the formula's charges, its Ir has four 5d electrons, and in an octahedron spin–orbit coupling usually leaves such an ion with no moment (J = 0). So the real crystal may well have no moments on Ir, and no order of them. In our tests K₂OsBr₆ and Ba₂YIrO₆ kept their moments even with the coupling, though both are really non-magnetic (Warzanowski et al., doi:10.1103/PhysRevB.108.125120, 2023; and Hammerath et al., arXiv:1707.06027, 2017)."]}}